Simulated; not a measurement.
{"formula": "K4SeS", "space_group": "R-3m", "property": "refractive index and optical absorption", "method": {"name": "r²SCAN+rVV10 by independent particles, moved to HSE06's gap, without excitons, local fields, phonons or spin–orbit coupling", "program": "dft", "known_error": "In our tests on 54 crystals with direct gaps over 1.2 eV, it missed the refractive index measured below the gap by 3% on average, while Abbe numbers were about a quarter too high, and absorption near the edge was often only half the measured."}, "notes": ["The onsets share the error of HSE06's gap. In our tests on 150 semiconductors to which it gave 1 to 4 eV, HSE06 missed the measured gap by 0.3 eV on average, and was up to about 1 eV too narrow in ionic ones.", "The remaining notes are on the crystal's structure and ground state.", "The gap in r²SCAN+rVV10 is typically 20 to 30% too narrow, by our tests."], "caution": "Some of these results are doubtful; see the notes after them.", "structure": {"cell": {"a": 5.299, "c": 25.955}, "sites": [["K", "6c", 0, 0, 0.1275], ["K", "6c", 0, 0, 0.3775], ["Se", "3a", 0, 0, 0], ["S", "3b", 0, 0, 0.5]], "relaxed_in": "r²SCAN+rVV10", "starting_structure": "a calculated one from the Alexandria database"}, "values": {"refractive_index_at_long_wavelengths": 1.78, "electronic_permittivity": 3.18, "refractive_index_at_589_nm": 1.86, "birefringence_at_long_wavelengths": 0.001, "birefringence_at_589_nm": 0.001, "abbe_number": 13, "onset_of_direct_absorption_at_1_per_μm_eV": 3.33, "onset_above_band_gap_eV": 0.22, "onset_of_direct_absorption_at_10_per_μm_eV": 3.92, "direct_absorption_at_589_nm_per_μm": 0, "efficiency_of_an_ideal_solar_cell_0.5_μm_thick_by_direct_absorption_percent": 2.3}, "ground_state": {"method": "r²SCAN+rVV10", "program": "dft", "energy_above_hull_meV_per_atom": 2, "magnetic_order": "none"}, "notes_on_the_results": {"notes": ["Every transition is moved up by 0.59 eV, which makes the least direct gap 3.17 eV, as in HSE06. The band gap in HSE06 is 3.11 eV, and without phonons nothing is absorbed between the two.", "The transition across r²SCAN+rVV10's least direct gap, at Γ, is weak: its Kane energy 2|p|²/m is 0.77 eV, as a mean over polarisations (1.2 across c and 0.00 along c). That is summed over the 2 transitions within about 0.03 eV of the lowest. The first transition at that point whose mean Kane energy is 1 eV or more lies 0.21 eV higher.", "Some polarisation reaches 1 per μm at 3.25 eV, and at 3.36 eV all of them do, a spread of 0.10 eV. By axis, it is first reached at 3.25 eV across c and 3.36 eV along c.", "Up to 10 eV, the mean ε₂, smoothed by 0.1 eV, has peaks of 5.2 at 4.9 eV, 6.0 at 6.7 eV and 3.7 at 9.6 eV.", "Sunlight (AM1.5G) offers 1.3 mA/cm² above the band gap of 3.11 eV, of which a film 500 nm thick on a mirror, with no reflection at its front, absorbs 0.9 by direct transitions. With only the radiative loss of a perfect absorber with that gap, a film's efficiency would be 2.3%.", "Spin–orbit coupling, which is left out, narrows the band gap by 0.06 eV, and may move the onsets by as much."]}, "run_times": {"this_property": ["HSE06 single point with band energies (6 atoms, 49 k-points, bands at 3 k-points): 16 s on 16 vCPUs (Intel Xeon).", "r²SCAN+rVV10 single point with independent-particle optics (6 atoms, 108 k-points, 66 bands, k·p interpolation between the k-points): 30 s on 4 vCPUs (Intel Xeon).", "r²SCAN+rVV10 single point with independent-particle optics (6 atoms, 108 k-points, 1 k-point for the optics, 16 empty bands): 20 s on 4 vCPUs (Intel Xeon).", "Together these used 7.6 vCPU-minutes."]}}